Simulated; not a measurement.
{"formula": "CuNiTeO6", "space_group": "P4_2nm", "property": "magnetic ground state among collinear orders", "method": {"name": "r²SCAN+U (U = 2.4 eV on Ni)", "program": "dft", "known_error": "On oxides and halides with a U in our tests, it told rightly whether a magnet has a net moment or is an antiferromagnet in 158 of 184, missed measured ordered moments by 0.3 μB on average, and gave an order to 10 of 11 that really have none. Its competing phases and elements may have used one too. Put on one zero, their energies agreed within 0.13 meV per atom in nine of ten, but about one magnetic run in fifty ended in another state."}, "notes": ["The moments are spins alone, and a site's is that within a sphere whose radius is about 0.4 of its atom's shortest bond.", "A label such as O1 counts that element's sites, in the structure's order.", "The values with spin–orbit coupling rest on a further run, with no atom moved and the spins started along c. All the others leave it out.", "r²SCAN binds monovalent Cu in oxides too weakly against divalent Cu and the metal, by about 0.1 eV for each Cu atom in our test against measurement. So it makes Cu₂O unstable against CuO and Cu, though the real one is stable."], "caution": "Some of these results are doubtful; see the notes after them.", "structure": {"cell": {"a": 4.536, "c": 8.908}, "sites": [["Cu", "2a", 0, 0, 0], ["Ni", "2a", 0, 0, 0.3337], ["Te", "2a", 0, 0, 0.6693], ["O", "4c", 0.1929, 0.1929, 0.8329], ["O", "4c", 0.1912, 0.1912, 0.5002], ["O", "4c", 0.1953, 0.1953, 0.1695]], "relaxed_in": "r²SCAN+U (U = 2.4 eV on Ni)", "starting_structure": "a calculated one from the Alexandria database"}, "values": {"magnetic_order": "antiferromagnetic", "kind_of_order_is_decided_in_this_method": true, "net_moment_μB_per_formula_unit": 0.0, "site_moments_μB": {"Cu": [0.93, -0.93], "Ni": [1.15, -1.15], "O1": [0.12, -0.12], "O2": [0.04, -0.04]}, "with_spin_orbit": {"sizes_of_spin_moments_μB": {"Cu": 0.93, "Ni": 1.14}}, "without_it_on_the_same_k_points": {"sizes_of_spin_moments_μB": {"Cu": 0.93, "Ni": 1.15}}, "list_of_orders": [{"order": "the ground state's order (spins opposed in none of the Cu–Ni pairs at 2.96 Å, half at 3.54 Å and all of the Cu–Cu pairs at 4.55 Å)", "energy_meV_per_magnetic_atom": -79}, {"order": "Cu opposed to Ni (spins opposed in all of the Cu–Ni pairs at 2.96 Å, all at 3.54 Å and none of the Cu–Cu pairs at 4.55 Å)", "energy_meV_per_magnetic_atom": -69}, {"order": "spins opposed in none of the Cu–Ni pairs at 2.96 Å, all at 3.54 Å and none of the Cu–Cu pairs at 4.55 Å", "energy_meV_per_magnetic_atom": -56}, {"order": "parallel spins", "energy_meV_per_magnetic_atom": 0}]}, "ground_state": {"method": "r²SCAN+U", "program": "dft", "energy_above_hull_meV_per_atom": 66}, "notes_on_the_results": {"notes": ["By their coarse meshes of k-points, the list's energies can be several meV off.", "Spins are parallel out to 2.97 Å, and opposed in half of the Cu–Ni pairs at 3.53 Å and in all of the Cu–Cu pairs at 4.54 Å.", "This is the lowest state found from 16 collinear starts. The list's distances and energies, per Cu or Ni atom, are from rougher runs with fewer k-points, on the structure relaxed from parallel spins. With the two compared states relaxed and with the full k-points, this state lies 85 meV per Cu or Ni atom below parallel spins. The list leaves out further states, from −56 up.", "The electrons with a U may settle in several states, and this is the lowest that a search found in this cell.", "The ground state's band edges weren't searched for again with spin–orbit coupling, so its gap with that may be too wide.", "The crystal has moments on Cu, which has no U, and in our tests on such compounds so narrow a gap in r²SCAN+U was typically a seventh of HSE06's."]}}